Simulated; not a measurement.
{"formula": "La4Ti3O12", "space_group": "P-1", "property": "refractive index and optical absorption", "method": {"name": "r²SCAN by independent particles, moved to HSE06's gap, without excitons, local fields, phonons or spin–orbit coupling", "program": "dft", "known_error": "In our tests on 54 crystals with direct gaps over 1.2 eV, it missed the refractive index measured below the gap by 3% on average, while Abbe numbers were about a quarter too high, and absorption near the edge was often only half the measured."}, "notes": ["r²SCAN misplaces the f levels of La, so the transitions from or to them are unreliable.", "The onsets share the error of HSE06's gap. In our tests on 25 oxides of early transition metals to which it gave 2 to 4 eV, HSE06 missed the measured gap, mostly an edge of absorption, by 0.4 eV on average, and was usually too wide.", "The remaining notes are on the crystal's structure and ground state.", "The gap in r²SCAN is typically 20 to 30% too narrow, by our tests."], "caution": "The crystal's structure or ground state is in some doubt; see the notes after the results.", "structure": {"cell": {"a": 5.537, "b": 5.646, "c": 7.913, "alpha": 91.42, "beta": 90.72, "gamma": 90.51}, "sites": [["La", "2i", 0.0113, 0.5392, 0.2678], ["La", "2i", 0.4891, 0.069, 0.2729], ["Ti", "1a", 0, 0, 0], ["Ti", "1b", 0, 0, 0.5], ["Ti", "1e", 0.5, 0.5, 0], ["O", "2i", 0.0777, 0.0104, 0.7569], ["O", "2i", 0.176, 0.2864, 0.4653], ["O", "2i", 0.2194, 0.2765, 0.0457], ["O", "2i", 0.2731, 0.7849, 0.0469], ["O", "2i", 0.2837, 0.8242, 0.4575], ["O", "2i", 0.412, 0.5158, 0.7732]], "relaxed_in": "r²SCAN", "starting_structure": "a calculated one from the Materials Project"}, "values": {"refractive_index_at_long_wavelengths": 2.21, "electronic_permittivity": 4.89, "refractive_index_at_589_nm": 2.28, "refractive_index_at_589_nm_by_polarisation": {"at 39° from b": 2.24, "at 12° from a": 2.28, "at 38° from c": 2.32}, "birefringence_at_long_wavelengths": 0.079, "birefringence_at_589_nm": 0.084, "abbe_number": 24, "onset_of_direct_absorption_at_1_per_μm_eV": 4.04, "onset_above_band_gap_eV": 0.6, "onset_of_direct_absorption_at_10_per_μm_eV": 4.34, "direct_absorption_at_589_nm_per_μm": 0, "efficiency_of_an_ideal_solar_cell_0.5_μm_thick_by_direct_absorption_percent": 0.2}, "ground_state": {"method": "r²SCAN", "program": "dft", "energy_above_hull_meV_per_atom": 84, "magnetic_order": "none"}, "notes_on_the_results": {"notes": ["Every transition is moved up by 1.12 eV, which makes the least direct gap 3.46 eV, as in HSE06. That is also its band gap, to within 0.02 eV.", "The transition across r²SCAN's least direct gap, at Γ, is weak: its Kane energy 2|p|²/m is 0.01 eV, as a mean over polarisations. The first transition at that point whose mean Kane energy is 1 eV or more lies 2.09 eV higher.", "Direct absorption that is under 1 per μm, but can still matter in a thick piece, begins at the least direct gap of 3.46 eV.", "Some polarisation reaches 1 per μm at 4.01 eV, and at 4.14 eV all of them do, a spread of 0.14 eV. The first polarisation lies at 17° from b and the last at 15° from c, 70° apart.", "Up to 10 eV, the mean ε₂, smoothed by 0.1 eV, has peaks of 5.2 at 5.7 eV and 6.0 at 9.4 eV.", "The remaining notes are on the crystal's structure and ground state.", "Another structure of this formula, a measured one (COD 1526720) in space group R-3, lies 75 meV per atom below the crystal."]}, "run_times": {"this_property": ["HSE06 single point with band energies (19 atoms, 32 k-points, bands at 2 k-points): 20 s on 16 vCPUs (AMD EPYC).", "r²SCAN single point with independent-particle optics (19 atoms, 64 k-points, 194 bands, k·p interpolation between the k-points): 2.6 min on 4 vCPUs (AMD EPYC).", "r²SCAN single point with independent-particle optics (19 atoms, 64 k-points, 1 k-point for the optics, 90 empty bands): 18 s on 16 vCPUs (AMD EPYC).", "Together these used 21 vCPU-minutes."]}}